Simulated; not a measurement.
{"formula": "Na2CrPN4", "space_group": "I-4", "property": "relaxed structure and formation energy", "method": {"name": "r²SCAN", "program": "dft", "known_error": "On magnetic metals in our tests, it missed measured formation enthalpies by 0.08 eV per atom and volumes by 2% on average. Its competing phases and elements may have used any of our builds. Put on one zero, their energies agreed within 0.13 meV per atom in nine of ten, but about one magnetic run in fifty ended in another state."}, "notes": ["A learned potential took the relaxation's first steps, and DFT finished it. No distortion of lower symmetry was looked for, except any that an order of spins or orbitals brings, so the crystal may be unstable against one.", "The hull is built from a list of measured and predicted phases of these elements, in the same method. Most of those were relaxed by a learned potential and then loosely by DFT, which in a few left the potential's cell as it was.", "In our tests the cohesive energies of 22 transition metals missed by 0.4 eV per atom on average, and a compound carries its elements' errors in proportion.", "A label such as Na1 counts that element's sites, in the structure's order.", "Our list of phases has no other structure of this formula, so none was compared.", "r²SCAN can give a metal moments that are too large, or that the real one lacks, and can choose the wrong order."], "caution": "Some of these results are doubtful; see the notes after them.", "values": {"formation_energy_eV_per_atom": -0.607, "energy_above_hull_meV_per_atom": 79, "cohesive_energy_eV_per_atom": 4.13, "band_gap_eV": 0.0, "states_at_fermi_level_per_eV_per_atom": 0.05, "unenhanced_sommerfeld_coefficient_mJ_per_K2_per_mol_of_atoms": 0.12, "density_g_per_cm3": 3.16, "volume_Å3_per_atom": 12.13, "magnetic_order": "ferromagnetic", "kind_of_order_is_decided_in_this_method": true, "net_moment_μB_per_formula_unit": 1.0, "dimensions_of_bonding": 3, "is_polar": false, "nearest_neighbours_Å": {"P–N": 1.64, "Cr–N": 1.78, "Na–N": 2.43}, "neighbours": {"Na1": "4 N at 2.43 Å [NaN₄, with angles of 100 and 131°; 4 more N at 3.18 Å]", "Na2": "4 N at 2.45 Å [NaN₄, with angles of 98 and 137°; 4 more N at 3.23 Å]", "Cr": "4 N at 1.78 Å [CrN₄ tetrahedron]", "P": "4 N at 1.64 Å", "N": "1 P at 1.64 Å, 1 Cr at 1.78 Å (P–N–Cr 135°) and 2 Na at 2.43 and 2.45 Å"}, "shortest_distances_of_other_pairs_Å": {"Na–Na": 3.16, "Na–Cr": 3.16}, "lowest_mixture_of_other_formulas": [{"formula": "NaPN2", "space_group": "I-42d", "share_of_atoms": 0.5, "formation_energy_eV_per_atom": -0.804, "structure_is_from": "the Materials Project"}, {"formula": "Na4Cr2N5", "space_group": "P2_1/c", "share_of_atoms": 0.344, "formation_energy_eV_per_atom": -0.51, "structure_is_from": "our own calculations"}, {"formula": "CrN", "space_group": "Fm-3m", "share_of_atoms": 0.125, "formation_energy_eV_per_atom": -0.862, "structure_is_from": "the Materials Project"}, {"formula": "N2", "space_group": "Pa-3", "share_of_atoms": 0.031, "formation_energy_eV_per_atom": -0.016, "structure_is_from": "the Materials Project"}], "energy_above_that_mixture_meV_per_atom": 79}, "structure": {"cell": {"a": 5.034, "c": 7.66}, "sites": [["Na", "2a", 0, 0, 0], ["Na", "2c", 0, 0.5, 0.25], ["Cr", "2b", 0, 0, 0.5], ["P", "2d", 0, 0.5, 0.75], ["N", "8g", 0.1302, 0.2609, 0.6315]], "relaxed_in": "r²SCAN", "before_relaxation": {"source": "a calculated one from the Alexandria database", "space_group": "I-4", "cell": {"a": 5.084, "c": 7.744}, "sites": [["Na", "2a", 0, 0, 0], ["Na", "2c", 0, 0.5, 0.25], ["Cr", "2b", 0, 0, 0.5], ["P", "2d", 0, 0.5, 0.75], ["N", "8g", 0.1273, 0.2617, 0.6311]]}}, "notes_on_the_results": {"notes": ["The states at the Fermi level are averaged over about 0.1 eV. Its bands overlap so little that this average may be what gives it most of them, so they and the Sommerfeld coefficient are only rough.", "Through its 4 N, each Na shares corners with 4 Na (Na–N–Na 81°), 4 Cr and 4 P. Through its 4 N, Cr shares corners with 8 Na and 4 P. Through its 4 N, P shares corners with 8 Na and 4 Cr.", "The formation energy is relative to bcc Na, antiferromagnetic bcc Cr, black P (measured enthalpies usually start from red P or else from white P, which lies higher) and N₂ molecules.", "The Cr ions lie on a symmetry axis and, by a rough count from the net moment, may have their d level partly filled, and no run started from a Jahn–Teller distortion that alternates from ion to ion. So r²SCAN could have missed a gap that needs such a distortion, or an order of the orbitals or charges.", "Any gap is under 0.05 eV, as the valence and conduction bands touch or nearly do. They are at most 0.02 eV apart.", "Its bands, in r²SCAN, touch or overlap only slightly, and that functional can close a real gap."]}, "run_times": {"relaxation_and_ground_state": ["The learned potential PET-OMat, first guess at the structure, which DFT may not use (8 atoms): 6 s on 4 vCPUs (AMD EPYC).", "r²SCAN single point, 9 runs: from 11 s (8 atoms, 300 k-points, light settings) to 32 s (8 atoms, 8×8×8 k-mesh, spin-polarised, light settings) on 4 vCPUs (Intel Xeon), summing to 3.2 min.", "r²SCAN single point, 10 runs (spin-polarised): from 8 s (16 atoms, 216 k-points, light settings) to 1.9 min (32 atoms, 256 k-points) on 16 vCPUs, summing to 5.3 min.", "r²SCAN relaxation (8 atoms, 432 k-points, spin-polarised, 5 steps): 11 s on 16 vCPUs (Intel Xeon).", "r²SCAN single point with band energies, 4 runs (8 atoms, 1,024 k-points, spin-polarised): from 13 s (bands at 13 k-points) to 42 s (bands at 1,064 k-points) on 16 vCPUs (Intel Xeon), summing to 87 s.", "Together these used 2.1 vCPU-hours."]}}